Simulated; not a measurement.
{"formula": "LaAu5S4", "space_group": "P-1", "property": "electronic permittivity and Born charges", "method": {"name": "HSE06 perturbation theory, with the ions held, on the structure from r²SCAN", "program": "dft", "known_error": "In our tests of HSE06 on 19 crystals without moments, the electronic permittivity was typically 2% from the measured one, and at worst 35% too low."}, "notes": ["The indices and the reflectance, at normal incidence, hold well below the gap and above the vibrations, and the polarisability is by Clausius and Mossotti's relation. A single permittivity is a mean over directions, and the single index and the reflectance follow from the mean electronic permittivity. The principal indices are listed lowest first, and the birefringence is their spread.", "Tensors have x along a and y in the plane of a and b, and a Born tensor is that of the atom at its site's listed position, with a row for each direction of the field. An element's sites are numbered in the structure's order.", "The structure's stability wasn't tested in HSE06.", "The values leave out spin–orbit coupling.", "The remaining notes are on the crystal's structure and ground state.", "The gap in r²SCAN is typically 20 to 30% too narrow, by our tests.", "With spin–orbit coupling a gap in r²SCAN is usually too narrow, so it needn't be nearer the real one than the gap without."], "caution": "Some of these results are doubtful; see the notes after them.", "structure": {"cell": {"a": 4.51, "b": 7.112, "c": 7.604, "alpha": 74.98, "beta": 88.55, "gamma": 86.12}, "sites": [["La", "1a", 0, 0, 0], ["Au", "1b", 0, 0, 0.5], ["Au", "2i", 0.1697, 0.5159, 0.7952], ["Au", "2i", 0.4412, 0.2674, 0.5114], ["S", "2i", 0.1875, 0.2289, 0.2496], ["S", "2i", 0.4939, 0.2425, 0.8207]], "relaxed_in": "r²SCAN", "starting_structure": "a calculated one from the Alexandria database"}, "values": {"electronic_permittivity": 7.94, "refractive_index": 2.82, "principal_refractive_indices": [2.719, 2.811, 2.918], "birefringence": 0.199, "reflectance_below_the_gap": 0.227, "electronic_polarisability_Å3_per_formula_unit": 39.2, "electronic_permittivity_tensor": [[7.99, 0.08, -0.27], [0.08, 7.92, -0.48], [-0.27, -0.48, 7.9]], "born_charges_e": [{"site": "La", "mean": 5.17, "tensor": [[5.18, 0.49, 0.32], [0.36, 4.91, -0.11], [0.73, -0.3, 5.4]]}, {"site": "Au1", "mean": 0.47, "tensor": [[0.65, 0.61, -0.36], [0.5, 0.61, -0.6], [-0.48, -0.55, 0.16]]}, {"site": "Au2", "mean": 0.32, "tensor": [[0.58, -0.37, 0.09], [-0.42, 0.38, -0.04], [0.15, -0.06, -0.02]]}, {"site": "Au3", "mean": 0.64, "tensor": [[0.71, 0.1, 0.18], [0.16, 0.36, 0.14], [0.01, 0.04, 0.86]]}, {"site": "S1", "mean": -1.62, "tensor": [[-1.63, -0.38, -0.3], [-0.48, -1.55, -0.3], [0, -0.31, -1.66]]}, {"site": "S2", "mean": -2.16, "tensor": [[-2.58, 0.09, 0.05], [0.32, -1.94, 0.54], [-0.28, 0.76, -1.96]]}]}, "ground_state": {"method": "r²SCAN", "program": "dft", "energy_above_hull_meV_per_atom": 89, "magnetic_order": "none"}, "notes_on_the_results": {"notes": ["Where the gap without exact exchange is narrow or closed, as it is here, HSE06's electronic permittivity can be far off."]}, "run_times": {"this_property": ["HSE06 single point (10 atoms, 36 k-points): 28 s on 16 vCPUs (Intel Xeon).", "HSE06 DFPT permittivity and Born charges with their ground state (10 atoms, 36 k-points, further k-points of its own for the field's response): 23 min on 16 vCPUs (Intel Xeon).", "Together these used 6.2 vCPU-hours."]}}